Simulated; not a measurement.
{"formula": "PdRuF6", "space_group": "R-3", "property": "lattice thermal conductivity", "of": {"temperature_K": 300}, "method": {"name": "the phonons' Boltzmann equation with three-phonon, four-phonon and isotope scattering but none by spins, and wave-like tunnelling between branches, on forces from r²SCAN", "program": "The DFT code, phono3py 4.13 and FourPhonon 1.3, with our own scripts for the force constants", "known_error": "Our test against measurement left out runs that failed such a check."}, "notes": ["The crystal is taken as perfectly ordered, and any mixing of its elements on one kind of site, as in a solid solution, would usually lower the conductivity, and greatly if their masses differ widely.", "Wavevectors q are in the reciprocal axes of the conventional cell.", "The remaining notes are on the crystal's structure and ground state.", "r²SCAN can choose the wrong magnetic order, or give one to a crystal that really has none."], "caution": "Some of these results are doubtful; see the notes after them.", "structure": {"cell": {"a": 5.048, "c": 14.259}, "sites": [["Pd", "3a", 0, 0, 0], ["Ru", "3b", 0, 0, 0.5], ["F", "18f", -0.0066, 0.3052, 0.579]], "relaxed_in": "r²SCAN", "starting_structure": "a calculated one, made by putting other elements into a structure from the Materials Project or the Crystallography Open Database and relaxing it with the learned potential PET-OMat"}, "values": {"conductivity_W_per_m_K": null}, "ground_state": {"method": "r²SCAN", "program": "dft", "energy_above_hull_meV_per_atom": 0, "magnetic_order": "antiferromagnetic", "kind_of_order_is_decided_in_this_method": false}, "notes_on_the_results": {"notes": ["The conductivity isn't settled, since the fitted force constants miss the cubic forces by 29.3%, where the limit is 25%. That is a failure of the fit, which in a magnet or a metal can come of the electrons changing their state as the atoms move.", "The solution itself came to 6.36 W/(m K), as a mean over directions. That and the figures below may be far off, and count as no values. The force constants were fitted to the forces in 84 randomly displaced supercells, with Born charges found by perturbation theory with PBEsol+U, on the crystal as relaxed in that, with a U of 3.5 eV on Pd and 3.5 eV on Ru.", "By direction, the solution came to 5.75 W/(m K) in the plane of a and b, and 7.57 along c.", "The forces are those of the antiferromagnetic state that was calculated, at 0 K. Its spins then have less symmetry than the crystal, so the fit averages the force constants over their domains, and misses the harmonic forces by 3.2%. Heat that the spins carry is left out, and so is their scattering of phonons. That scattering would lower the lattice's part, above all where the spins are disordered. In our test at 300 K, MnF₂, MnO and MnTe, and NiO and Fe₂O₃ with a U, came out at 0.7 to 1.4 times their measured conductivities, but Cr₂O₃ at 3.4 times.", "The heat capacity is 2.64 MJ/(m³ K). In displacements as large as classical thermal motion's, the cubic forces are 19% of the harmonic ones. The strongest bonds set that figure, which says little of a loosely held atom. Over all the modes, most of which carry little heat, the phonons' widths are on average 3.1% of their frequencies. Four-phonon collisions make 13% of the scattering of those that carry the heat.", "Half of the heat is carried by phonons below 52 cm⁻¹, and nine tenths below 112, in a spectrum that reaches 635 and whose widest gap runs from 365 to 438. Half is carried by free paths of over 26 nm, in modes that hold 1.9% of the heat capacity. Half is carried by phonons that are faster than 2.8 km/s, and half by those that live longer than 9.0 ps. These medians follow whichever modes still carry the heat, so more scattering can raise them.", "By frequency, in steps of 20 cm⁻¹ from zero, the shares of the heat are 14, 20, 26, 22, 7, 3, 2 and 2%, with 4% above 160. By branch, counted from the lowest at each wavevector, the first 6 carry 38, 34, 18, 2, 2 and 2%, and the other 18 together 5%.", "These are the 8 modes with the largest shares of the heat on this mesh of 1,089 wavevectors, each with its number of equivalent wavevectors, its frequency, speed and lifetime, and their joint share: branch 2 at q = (1/11, 0, 0), ×6, 19 cm⁻¹, 4.0 km/s, 53 ps, 5.0%; branch 1 at q = (1/11, 0, 0), ×6, 14 cm⁻¹, 3.2 km/s, 74 ps, 4.4%; branch 3 at q = (1/11, 0, 0), ×6, 26 cm⁻¹, 4.5 km/s, 24 ps, 2.9%; branch 2 at q = (0, 1/11, 1/3), ×6, 18 cm⁻¹, 2.7 km/s, 42 ps, 1.7%; branch 1 at q = (1/11, 1/11, 0), ×6, 20 cm⁻¹, 2.0 km/s, 67 ps, 1.3%; branch 1 at q = (1/11, 0, 1/3), ×6, 15 cm⁻¹, 1.9 km/s, 55 ps, 1.2%; branch 1 at q = (2/11, 0, 0), ×6, 27 cm⁻¹, 3.1 km/s, 26 ps, 1.2%; branch 1 at q = (2/11, −1/11, 1/3), ×6, 29 cm⁻¹, 3.1 km/s, 25 ps, 1.1%. The modes nearest Γ also stand for the longer waves that the mesh misses, so their shares, and those of the lowest frequencies, depend on the mesh.", "It would be 15% higher without four-phonon scattering, 1% higher with one isotope of each element, and the same by relaxation times, which treat every collision as resisting the flow. Tunnelling between modes gives 4% of it, or 0.28 W/(m K), which is left out of the shares of the heat above. Our own correction for the longest sound waves, which phono3py's mesh samples poorly, gives 9% of the conductivity. In grains of 100 nm, whose walls scatter every phonon, it is 4.65 W/(m K), or 73% as much. That includes 0.28 W/(m K) of tunnelling, which was calculated again with the walls' scattering added to the modes' widths. Of the heat in those grains, tunnelling aside, half is carried below 61 cm⁻¹ and nine tenths below 132, and the lowest three branches carry 85%. With tunnelling, the conductivity within such a grain is 4.16 W/(m K) along a, 4.16 along b and 5.65 along c. Tunnelling isn't calculated again for the mean values without four-phonon scattering and with one isotope of each element, but is held at 0.28 W/(m K).", "By the fitted force constants, the lowest optical mode at Γ is 133 cm⁻¹, with 100% of its kinetic energy on F; and the lowest mode of the waves that double the cell, at q = (0, 1/2, 1), is 63 cm⁻¹, with 41% of its kinetic energy on Pd, 33% on Ru and 27% on F. A mode can be low because its atoms are heavy, so these shares needn't show which atom is held most loosely.", "A separate calculation of its harmonic spectrum, by frozen waves, found no imaginary mode at its own wavevectors.", "The remaining notes are on the crystal's structure and ground state.", "The magnetic order is undecided, since the states that were compared may fill their orbitals differently.", "In its magnetic order, a distortion strains the crystal by up to 0.4% and shifts atoms by up to 0.02 Å, which is averaged out in the structure that is given.", "Without a U, the gap in r²SCAN of a compound with moments on an open d shell can be several times too narrow.", "The ground state leaves out spin–orbit coupling, which is strong on Ru, and can change or remove the moments, and with them the order and any gap."]}, "run_times": {"this_property": ["Drawing of randomly displaced supercells: 3 s on 4 vCPUs (AMD EPYC).", "r²SCAN single point, 88 runs (spin-polarised): from 29 s (48 atoms, 12 k-points) to 7.5 min (80 atoms, 18 k-points) on 16 vCPUs, summing to 2.0 h.", "PBEsol+U single point, 4 runs (16 atoms, spin-polarised): from 7 s (24 k-points, light settings) to 14 s (48 k-points) on 4 vCPUs (AMD EPYC), summing to 43 s.", "PBEsol+U single point (16 atoms, 192 k-points, spin-polarised): 19 s on 16 vCPUs (AMD EPYC).", "PBEsol+U search for the lowest filling of the orbitals, 2 runs (16 atoms, 12 k-points, spin-polarised, light settings): 4 to 31 s each on 4 vCPUs (AMD EPYC).", "PBEsol+U relaxation (16 atoms, 48 k-points, spin-polarised, 5 steps): 14 s on 16 vCPUs (AMD EPYC).", "PBEsol+U single point with band energies, 2 runs (16 atoms, 192 k-points, spin-polarised): 16 s (bands at 28 k-points) and 24 s (bands at 132 k-points) on 16 vCPUs (AMD EPYC).", "PBEsol+U DFPT permittivity and Born charges with their ground state (16 atoms, 72 k-points, further k-points of its own for the field's response, spin-polarised): 57 s on 16 vCPUs (AMD EPYC).", "phono3py and FourPhonon, phonon Boltzmann transport with three-phonon scattering and randomly sampled four-phonon processes, after a fit of force constants to given forces (8 atoms, 1,089 three-phonon q-points): 3.1 min on 16 vCPUs (Intel Xeon).", "Together these used 33 vCPU-hours."]}}